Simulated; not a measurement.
{"formula": "Na6NiO4", "space_group": "Cc", "property": "relaxed structure and formation energy", "method": {"name": "r²SCAN+U (U = 2.4 eV on Ni)", "program": "dft", "known_error": "On oxides and halides with a U in our tests, it missed measured formation enthalpies by 0.03 eV per atom and volumes by 1% on average. Its competing phases and elements may have used any of our builds. Put on one zero, their energies agreed within 0.13 meV per atom in nine of ten, but about one magnetic run in fifty ended in another state."}, "notes": ["A learned potential took the relaxation's first steps, and DFT finished it. No distortion of lower symmetry was looked for, except any that an order of spins or orbitals brings, so the crystal may be unstable against one.", "The hull is built from a list of measured and predicted phases of these elements, in the same method. Most of those were relaxed by a learned potential and then loosely by DFT, which in a few left the potential's cell as it was.", "The energies of the metals with a U, and of O₂, F₂ and Cl₂, each have a shift that is fitted to measured formation enthalpies.", "A label such as Na1 counts that element's sites, in the structure's order.", "The formation energy is relative to bcc Na, Ni's fitted energy and O₂'s fitted energy.", "The relaxed crystal is itself among the listed phases, one from the Materials Project.", "In our tests on oxides of divalent Mn or Ni, the gap in r²SCAN with a U was mostly too narrow, by up to 1.8 eV.", "r²SCAN+U can choose the wrong magnetic order, or give one to a crystal that really has none.", "With a U, an order of the d orbitals can distort a crystal far more than it really does."], "caution": "Some of these results are doubtful; see the notes after them.", "values": {"formation_energy_eV_per_atom": -1.36, "energy_above_hull_meV_per_atom": 22, "band_gap_eV": 1.55, "gap_is_direct": false, "least_direct_gap_eV": 1.65, "density_g_per_cm3": 3.03, "volume_Å3_per_atom": 12.98, "magnetic_order": "ferromagnetic", "kind_of_order_is_decided_in_this_method": false, "net_moment_μB_per_formula_unit": 2.0, "dimensions_of_bonding": 3, "is_polar": true, "nearest_neighbours_Å": {"Ni–O": 1.97, "Na–O": 2.28}, "neighbours": {"Na1": "5 O at 2.32 to 2.69 Å [1 more O at 3.01 Å]", "Na2, Na4 and Na5": "4 O at 2.28 to 2.56 Å [NaO₄, with angles of 82 to 135°]", "Na3": "6 O at 2.36 to 2.89 Å, 2 Ni at 2.71 and 2.85 Å and 2 Na at 2.73 Å [NaO₆ octahedron, uneven bonds, angles 71 to 101°]", "Na6": "5 O (3 at 2.30 to 2.40 and 2 at 2.72 to 2.75 Å), 1 Ni at 2.73 Å and 2 Na at 2.75 and 2.76 Å [1 more O at 2.98 Å]", "Ni": "4 O (1 at 1.97, 1 at 1.99 and 2 at 2.00 Å) [NiO₄ tetrahedron, angles 107 to 113°]", "O1, O2 and O3": "1 Ni at 1.99 to 2.00 Å and 7 Na at 2.28 to 2.75 Å", "O4": "1 Ni at 1.97 Å and 7 Na (6 at 2.30 to 2.56 and 1 at 2.89 Å)"}, "lowest_mixture_of_other_formulas": [{"formula": "Na2O", "space_group": "Fm-3m", "share_of_atoms": 0.545, "formation_energy_eV_per_atom": -1.406, "structure_is_from": "the Materials Project"}, {"formula": "Na2NiO2", "space_group": "Cmc2_1", "share_of_atoms": 0.455, "formation_energy_eV_per_atom": -1.354, "structure_is_from": "the Materials Project"}], "energy_above_that_mixture_meV_per_atom": 22}, "structure": {"cell": {"a": 7.527, "b": 13.072, "c": 5.803, "beta": 90.01}, "sites": [["Na", "4a", 0, 0.0374, 0], ["Na", "4a", 0.0007, 0.3568, 0.3282], ["Na", "4a", 0.2023, 0.2342, 0.0007], ["Na", "4a", 0.2136, 0.4284, 0.827], ["Na", "4a", 0.289, 0.0714, 0.3288], ["Na", "4a", 0.3074, 0.2693, 0.4929], ["Ni", "4a", 0.0063, 0.1654, 0.6092], ["O", "4a", 0.2208, 0.0918, 0.7205], ["O", "4a", 0.2841, 0.4045, 0.2152], ["O", "4a", 0.497, 0.1896, 0.2157], ["O", "4a", 0.4973, 0.3315, 0.7693]], "relaxed_in": "r²SCAN+U (U = 2.4 eV on Ni)", "before_relaxation": {"source": "a calculated one from the Materials Project", "space_group": "P6_3mc", "cell": {"a": 7.656, "c": 5.908}, "sites": [["Na", "6c", 0.1418, 0.8582, 0], ["Na", "6c", 0.4625, 0.5375, 0.3321], ["Ni", "2b", "1/3", "2/3", 0.7246], ["O", "2b", "1/3", "2/3", 0.0607], ["O", "6c", 0.1893, 0.8107, 0.6114]]}}, "notes_on_the_results": {"notes": ["Another state ties with parallel spins, which are shown by convention.", "The lowest orders that were compared lie within 1 meV per magnetic atom of each other, so in this method the crystal would order only below about 10 K, if at all, unless other pairs of spins couple more strongly.", "The crystal's relaxation began in space group P6_3mc with 22 atoms in the primitive cell, and didn't keep that symmetry.", "Through its 4 to 6 O, each Na shares faces with 0 to 3 Na and 0 to 1 Ni, edges with 3 to 8 Na and 1 to 2 Ni, and corners with 13 to 17 Na (Na–O–Na 87 to 151°) and 1 to 2 Ni. Through its 4 O, Ni shares a face with 1 Na, edges with 8 Na, and corners with 9 Na.", "Another structure of this formula, one from the Materials Project in space group Cmc2_1, is level with the crystal, and has nearly the same volume.", "The magnetic order is undecided, since the lowest states are too close to rank with confidence.", "The gap depends on the order: in r²SCAN+U and on the same k-points, another state, with opposed spins and no net moment, has a gap that is 0.06 eV wider.", "Occupations of the d shells' natural orbitals, out of 1 for each spin, with U = 2.4 eV on Ni: Ni, majority 1.00 × 2, 0.99 × 3 and minority 1.00 × 2, 0.99, 0.16, 0.15.", "The electrons with a U may settle in several states, and this is the lowest that a search found in this cell. The orbitals with a U have less symmetry than the starting structure, and the atoms were free to follow.", "The band gap runs from the top of the valence bands at Γ in the minority spin to the bottom of the conduction bands at Γ in the other. The least direct gap within one spin lies at Γ."]}, "run_times": {"relaxation_and_ground_state": ["The learned potential PET-OMat, first guess at the structure, which DFT may not use (22 atoms): 13 s on 4 vCPUs (Intel Xeon).", "r²SCAN+U single point (22 atoms, 36 k-points, spin-polarised): 45 s on 4 vCPUs (Intel Xeon).", "r²SCAN+U search for the lowest filling of the orbitals, 3 runs (22 atoms, 12 k-points, spin-polarised, light settings): 48 s to 7.4 min each on 4 vCPUs (Intel Xeon), summing to 10 min.", "r²SCAN+U single point, 12 runs (22 atoms): from 13 s (24 k-points, light settings) to 99 s (36 k-points, spin-polarised) on 4 vCPUs (Intel Xeon), summing to 7.8 min.", "r²SCAN+U single point, 8 runs (spin-polarised, light settings): from 14 s (22 atoms, 24 k-points) to 33 s (44 atoms, 12 k-points) on 16 vCPUs, summing to 2.5 min.", "r²SCAN+U relaxation, 6 runs (spin-polarised): from 29 s (22 atoms, 36 k-points, 6 steps) to 91 s (44 atoms, 80 k-points, 2 steps) on 16 vCPUs (Intel Xeon), summing to 5.9 min.", "r²SCAN+U single point with band energies, 2 runs (22 atoms, 160 k-points, spin-polarised): 29 s (bands at 5 k-points) and 59 s (bands at 79 k-points) on 16 vCPUs.", "Together these used 3.9 vCPU-hours."]}}